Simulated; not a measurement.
{"formula": "MgFe4Pt5", "space_group": "P4/mmm", "property": "magnetic ground state among collinear orders", "method": {"name": "r²SCAN", "program": "dft", "known_error": "On metals of V to Ni other than oxides and halides in our tests, it told rightly whether a magnet has a net moment or is an antiferromagnet in 82 of 96, made strong magnets' net moments 14% too large on average, and gave moments to 13 of 22 that have no magnetic order. Its competing phases and elements may have used any of our builds. Put on one zero, their energies agreed within 0.13 meV per atom in nine of ten, but about one magnetic run in fifty ended in another state."}, "notes": ["The moments are spins alone, and a site's is that within a sphere whose radius is about 0.4 of its atom's shortest bond.", "A label such as Fe1 counts that element's sites, in the structure's order.", "The values with spin–orbit coupling rest on a further run, with no atom moved and the spins started along c. All the others leave it out.", "Moments that are too large can reverse the polarisation's sign, as they do in iron.", "r²SCAN puts the magnetic metals Cr, Fe and Co too low in energy beside many of their compounds, so one that has been made can seem unstable, most of all where that element is among its competing phases.", "In our tests r²SCAN made most magnetic metals' net moments too large, a few by over half. A weak moment can be several times too large, and even a large one may not be real."], "caution": "Some of these results are doubtful; see the notes after them.", "structure": {"cell": {"a": 2.774, "c": 18.451}, "sites": [["Mg", "1a", 0, 0, 0], ["Fe", "2g", 0, 0, 0.2025], ["Fe", "2g", 0, 0, 0.4007], ["Pt", "1d", 0.5, 0.5, 0.5], ["Pt", "2h", 0.5, 0.5, 0.1049], ["Pt", "2h", 0.5, 0.5, 0.3013]], "relaxed_in": "r²SCAN", "starting_structure": "a calculated one from the Alexandria database"}, "values": {"magnetic_order": "ferromagnetic", "kind_of_order_is_decided_in_this_method": true, "net_moment_μB_per_formula_unit": 14.4, "magnetisation_T": 1.18, "site_moments_μB": {"Fe1": 3.31, "Fe2": 3.31, "Pt1": 0.43, "Pt2": 0.21, "Pt3": 0.43}, "spin_polarisation_at_fermi_level_percent": -55, "with_spin_orbit": {"sizes_of_spin_moments_μB": {"Fe": 3.31, "Pt": {"from": 0.21, "to": 0.43}}, "net_spin_moment_μB_per_formula_unit": 14.42}, "without_it_on_the_same_k_points": {"sizes_of_spin_moments_μB": {"Fe": 3.32, "Pt": {"from": 0.21, "to": 0.43}}, "net_spin_moment_μB_per_formula_unit": 14.47}, "list_of_orders": [{"order": "parallel spins", "energy_meV_per_magnetic_atom": 0}, {"order": "spins opposed in none of the Fe1–Fe1 pairs at 2.77 Å, none of the Fe1–Fe2 pairs at 3.66 Å, none of the Fe2–Fe2 pairs at 3.66 Å and all of the Fe1–Fe1 pairs at 7.47 Å", "energy_meV_per_magnetic_atom": 9.5}, {"order": "spins opposed in none of the Fe1–Fe1 pairs at 2.77 Å, none of the Fe1–Fe2 pairs at 3.66 Å, all of the Fe2–Fe2 pairs at 3.66 Å and none of the Fe1–Fe1 pairs at 7.47 Å", "energy_meV_per_magnetic_atom": 10.5}, {"order": "spins opposed in all of the Fe1–Fe1 pairs at 2.77 Å, all of the Fe1–Fe2 pairs at 3.66 Å, all of the Fe2–Fe2 pairs at 3.66 Å and all of the Fe1–Fe1 pairs at 7.47 Å", "energy_meV_per_magnetic_atom": 50}]}, "ground_state": {"method": "r²SCAN", "program": "dft", "energy_above_hull_meV_per_atom": 22}, "notes_on_the_results": {"notes": ["By their coarse meshes of k-points, the list's energies can be several meV off.", "The polarisation is averaged over about 0.1 eV, and is negative since it favours the minority spin.", "This is the lowest state found from 27 collinear starts. The list's distances and energies, per Fe, are from rougher runs with fewer k-points, on the structure relaxed from parallel spins. With the full k-points, and relaxed only where that promised a gain, the best other state lies 12.4 meV per Fe higher. The list leaves out further states, from +22 up."]}}